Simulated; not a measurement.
{"formula": "Na5Co3F14", "space_group": "P2_1/c", "property": "relaxed structure and formation energy", "method": {"name": "r²SCAN+U (U = 2.3 eV on Co)", "program": "dft", "known_error": "On oxides and halides with a U in our tests, it missed measured formation enthalpies by 0.03 eV per atom and volumes by 1% on average. Its competing phases and elements may have used any of our builds. Put on one zero, their energies agreed within 0.13 meV per atom in nine of ten, but about one magnetic run in fifty ended in another state."}, "notes": ["A learned potential took the relaxation's first steps, and DFT finished it. No distortion of lower symmetry was looked for, except any that an order of spins or orbitals brings, so the crystal may be unstable against one.", "The hull is built from a list of measured and predicted phases of these elements, in the same method. Most of those were relaxed by a learned potential and then loosely by DFT, which in a few left the potential's cell as it was.", "The energies of the metals with a U, and of O₂, F₂ and Cl₂, each have a shift that is fitted to measured formation enthalpies.", "In our tests on fluorides of Cr and Co, the method favoured the metal's higher valence by about 0.2 eV per metal atom, which bears on the energy above the hull.", "A label such as Na1 counts that element's sites, in the structure's order.", "The formation energy is relative to bcc Na, Co's fitted energy and F₂'s fitted energy.", "Our list of phases has no other structure of this formula, so none was compared.", "In our tests on five chlorides and bromides, the gap in r²SCAN with a U was up to 1.5 eV too narrow. We have tested no fluoride, whose gap may be several eV too narrow.", "r²SCAN+U can choose the wrong magnetic order, or give one to a crystal that really has none.", "With a U, an order of the d orbitals can distort a crystal far more than it really does."], "caution": "Some of these results are doubtful; see the notes after them.", "structure": {"cell": {"a": 7.352, "b": 7.282, "c": 12.51, "beta": 125.81}, "sites": [["Na", "2a", 0, 0, 0], ["Na", "4e", 0.0017, 0.1907, 0.75], ["Na", "4e", 0.4642, 0.7348, 0.2221], ["Co", "2b", 0.5, 0, 0], ["Co", "2c", 0, 0, 0.5], ["Co", "2d", 0.5, 0, 0.5], ["F", "4e", 0.0795, 0.7202, 0.1062], ["F", "4e", 0.1879, 0.1472, 0.646], ["F", "4e", 0.1881, 0.5642, 0.3725], ["F", "4e", 0.2295, 0.5721, 0.978], ["F", "4e", 0.3702, 0.5618, 0.8272], ["F", "4e", 0.3912, 0.2486, 0.4339], ["F", "4e", 0.4195, 0.0194, 0.1168]], "relaxed_in": "r²SCAN+U (U = 2.3 eV on Co)", "before_relaxation": {"source": "a calculated one from the Materials Cloud three-dimensional crystals database, as copied in the data set Massive Atomic Diversity", "space_group": "P4/mnc", "cell": {"a": 7.104, "c": 10.588}, "sites": [["Na", "2a", 0, 0, 0], ["Na", "8g", 0.2202, 0.7202, 0.25], ["Co", "2b", 0, 0, 0.5], ["Co", "4c", 0, 0.5, 0], ["F", "4e", 0, 0, 0.327], ["F", "8h", 0.261, 0.5907, 0], ["F", "16i", 0.0395, 0.3121, 0.125]]}}, "values": {"formation_energy_eV_per_atom": -2.583, "energy_above_hull_meV_per_atom": 4, "band_gap_eV": 2.4, "gap_is_direct": true, "least_direct_gap_eV": 2.4, "density_g_per_cm3": 3.41, "volume_Å3_per_atom": 12.34, "magnetic_order": "ferrimagnetic", "kind_of_order_is_decided_in_this_method": true, "net_moment_μB_per_formula_unit": 4.0, "dimensions_of_bonding": 3, "is_polar": false, "nearest_neighbours_Å": {"Co–F": 1.84, "Na–F": 2.23}, "neighbours": {"Na1": "8 F at 2.31 to 2.98 Å [2 more F at 3.37 Å]", "Na2": "7 F at 2.23 to 2.49 Å", "Na3": "8 F (5 at 2.25 to 2.37 and 3 at 2.72 to 2.75 Å) [1 more F at 3.24 Å]", "Co1 and Co2": "6 F at 1.86 to 1.98 Å [CoF₆ octahedron, angles 83 to 97°]", "Co3": "6 F (2 at 1.84, 2 at 1.91 and 2 at 1.96 Å) [CoF₆ octahedron, angles 86 to 94°]", "F1 and F7": "1 Co at 1.88 to 1.94 Å and 3 Na at 2.29 to 2.53 Å", "F2 and F3": "1 Co at 1.86 to 1.93 Å and 3 Na (2 at 2.23 to 2.40 and 1 at 2.69 to 2.98 Å)", "F4 and F6": "2 Co at 1.91 to 1.98 Å (136 to 146° apart) and 2 Na at 2.44 to 2.75 Å", "F5": "1 Co at 1.84 Å and 3 Na (1 at 2.34, 1 at 2.49 and 1 at 2.72 Å)"}, "shortest_distances_of_other_pairs_Å": {"Na–Co": 3.35, "Na–Na": 3.43, "Co–Co": 3.64}, "lowest_mixture_of_other_formulas": [{"formula": "NaCoF4", "space_group": "P2_1/c", "share_of_atoms": 0.545, "formation_energy_eV_per_atom": -2.486, "structure_is_by_analogy": true}, {"formula": "Na3CoF6", "space_group": "P2_1/c", "share_of_atoms": 0.455, "formation_energy_eV_per_atom": -2.708, "structure_is_from": "the Materials Project"}], "energy_above_that_mixture_meV_per_atom": 4}, "measured": ["Measured on Na5Co3F14 (chiolite type, P4/mnc): saturation moment per atom 0.141 μB.", "Measured on Na5Co3F14 (phase not stated): saturation moment per atom 0.141 μB (powder, extrapolated to 0 K)."], "notes_on_the_results": {"notes": ["The crystal's relaxation moved far from the starting structure.", "The crystal's relaxation began in space group P4/mnc with 44 atoms in the primitive cell, and didn't keep that symmetry.", "Through its 8 F, Na1 shares edges with 8 Na and 4 Co. Through its 7 F, Na2 shares edges with 4 Na and 3 Co, and corners with 4 Na and 3 Co. Through its 8 F, Na3 shares a face with 1 Co, edges with 6 Na and 2 Co, and corners with 2 Na and 3 Co. Through their 6 F, Co1 and Co2 each share edges with 6 Na, and corners with 4 Na and 2 Co (Co–F–Co 136 to 146°). Through its 6 F, Co3 shares faces with 2 Na, edges with 2 Na, and corners with 4 Na and 4 Co (Co–F–Co 136 to 146°).", "Occupations of the d shells' natural orbitals, out of 1 for each spin, with U = 2.3 eV on Co: Co3, majority 1.00 × 3, 0.99 × 2 and minority 1.00, 0.32, 0.18, 0.12 × 2; Co1, majority 1.00 × 3, 0.99 × 2 and minority 1.00, 0.30, 0.21, 0.11, 0.10; Co2, majority 1.00 × 3, 0.99 × 2 and minority 1.00, 0.31, 0.20, 0.12, 0.11.", "The electrons with a U may settle in several states, and this is the lowest that a search found in this cell. The orbitals with a U have less symmetry than the starting structure, and the atoms were free to follow.", "The band gap is direct, at the zone-boundary point k = (0.5, 0.5, −0.5). Both edges of the gap belong to the majority spin. The conduction bands are as low at the zone-boundary point k = (0.5, 0.5, 0), to within 0.01 eV. Here k is in the reciprocal axes of the conventional cell."]}, "run_times": {"relaxation_and_ground_state": ["The learned potential PET-OMat, first guess at the structure, which DFT may not use (44 atoms): 7 s on 4 vCPUs (AMD EPYC).", "r²SCAN+U single point, 27 runs: from 9 s (44 atoms, 24 k-points, light settings) to 3.5 min (88 atoms, 40 k-points, spin-polarised) on 16 vCPUs (AMD EPYC), summing to 21 min.", "r²SCAN+U search for the lowest filling of the orbitals, 3 runs (44 atoms, 4 k-points, spin-polarised, light settings): 85 s to 27 min each on 4 vCPUs (AMD EPYC), summing to 44 min.", "r²SCAN+U relaxation, 8 runs: from 27 s (44 atoms, 24 k-points, spin-polarised, 2 steps) to 3.8 min (44 atoms, 36 k-points, spin-polarised, 11 steps) on 16 vCPUs (AMD EPYC), summing to 10 min.", "r²SCAN+U single point with band energies, 2 runs (44 atoms, 72 k-points, spin-polarised): 47 s (bands at 20 k-points) and 67 s (bands at 56 k-points) on 16 vCPUs (AMD EPYC).", "Together these used 12 vCPU-hours."]}}